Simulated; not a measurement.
{"formula": "Nb3Se5Cl7", "space_group": "P2_1/m", "property": "an insulator's gap by GW with its levels iterated, and r²SCAN's screening held", "method": {"name": "evGW₀, starting from the crystal as relaxed in r²SCAN+rVV10", "program": "VASP 6.6.1; our DFT code", "as_run": ["evGW₀, by VASP on top of our DFT code's G₀W₀, on the structure that r²SCAN+rVV10 relaxed in our DFT code, without spin–orbit coupling or phonons. The levels in G are iterated, while the orbitals and the screening stay r²SCAN's."], "by_quantity": ["band gap, least direct gap: evGW₀"], "in_general": "The quasiparticle levels are put back into the Green's function until they reproduce themselves, while the orbitals and the screening stay r²SCAN's. That suits s and p semiconductors, and fails where r²SCAN's bands are poor. Spin–orbit coupling and phonons are left out. On nine simple solids it missed measured gaps, with phonons' effect removed, by 0.1 eV on average and 0.4 at worst. Our DFT code calculates the first step and VASP the further cycles. Our own scripts extrapolate the first step in plane waves and k-points, add the cycles' change, and interpolate onto denser bands."}, "notes": ["evGW₀, by VASP on top of our DFT code's G₀W₀, on the structure that r²SCAN+rVV10 relaxed in our DFT code, without spin–orbit coupling or phonons. The levels in G are iterated, while the orbitals and the screening stay r²SCAN's."], "values": {"band_gap_by_evGW₀_in_eV": 2.44, "least_direct_gap_by_evGW₀_in_eV": 2.49}, "structure": {"cell": {"a": 7.62, "b": 12.661, "c": 8.093, "beta": 106.88}, "sites": [["Nb", "2e", 0.0958, 0.25, 0.018], ["Nb", "4f", 0.4769, 0.1096, 0.4405], ["Se", "2e", 0.0719, 0.25, 0.7322], ["Se", "4f", 0.2112, 0.5298, 0.3728], ["Se", "4f", 0.3131, 0.026, 0.6548], ["Cl", "2e", 0.2103, 0.25, 0.3713], ["Cl", "2e", 0.5547, 0.25, 0.6833], ["Cl", "2e", 0.6754, 0.25, 0.3525], ["Cl", "4f", 0.1078, 0.6171, 0.9613], ["Cl", "4f", 0.3526, 0.1169, 0.0984]], "relaxed_in": "r²SCAN+rVV10", "starting_structure": "a measured one from the Crystallography Open Database"}, "notes_on_the_results": {"notes": ["Band gap by evGW₀: 2.44 eV, indirect, from the zone-boundary point k = (0.5, 0, −0.5) to the zone-boundary point k = (0, 0, 0.5). The least direct gap is 2.49 eV, at the zone-boundary point k = (0.5, 0, −0.5). Other k-points, in another valley or along a flat band, lie so near an edge in energy that whether the gap is direct is too close to tell. Taken at face value, the valence band is about as high at the zone-boundary point k = (0.5, 0, 0) as at the zone-boundary point k = (0.5, 0, −0.5), and the conduction band is 0.02 eV higher at a point near k = (0.17, 0.17, 0.2) than at the zone-boundary point k = (0, 0, 0.5). Here k is in the reciprocal axes of the conventional cell.", "Between the two edge states r²SCAN gives a gap of 1.26 eV, one step of GW from it gives 2.24 and evGW₀ gives 2.44.", "One step keeps only the share Z of the correction, 0.75 at the top and 0.73 at the bottom, and iterating the levels restores part of the rest.", "Convergence: the first step is our DFT code's, extrapolated in its k-mesh and basis, with a remainder that is fitted to higher cutoffs in small cells. What the cycles add to it is VASP's, on 3 k-points with the screening cut off at 100 eV. The numerical error is about ±0.10 eV, its largest part from the first step's extrapolations."], "on_the_method": {"caveats": ["The numerical error is about ±0.10 eV, its largest part from the first step's extrapolations."], "uncertainty_of_the_calculation": {"band gap": "0.1 eV"}}}, "run_times": {"this_calculation": ["Our DFT code, G₀W₀@r²SCAN quasiparticle energies with their ground state, 2 runs (30 atoms): 33 s (4 k-points, 1,865 bands, 100 eV screening cutoff) and 66 s (1 k-point, 3,764 bands, 165 eV screening cutoff) on 16 vCPUs (AMD EPYC).", "Our DFT code, G₀W₀@r²SCAN quasiparticle energies with their ground state, 2 runs (30 atoms): 55 s (8 k-points, 1,865 bands, 100 eV screening cutoff) and 2.3 min (1 k-point, 7,281 bands, 260 eV screening cutoff) on 60 vCPUs (AMD EPYC).", "Our DFT code, G₀W₀@r²SCAN quasiparticle energies with their ground state, 2 runs (30 atoms, 1 k-point): 38 s (1,865 bands, 100 eV screening cutoff) and 59 s (1,993 bands, 105 eV screening cutoff) on 4 vCPUs (AMD EPYC).", "Our DFT code, r²SCAN+rVV10 single point with band energies, 2 runs (30 atoms, 12 k-points): 7 s (bands at 2 k-points) and 20 s (bands at 1 k-point) on 16 vCPUs."]}}